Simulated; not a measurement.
{"formula": "ThV2O7·2H2O", "space_group": "P-1", "property": "elastic stiffness", "method": {"name": "r²SCAN, from the stresses under strains of about 1% with the atoms relaxed, at 0 K", "program": "dft", "known_error": "In our tests of r²SCAN on semiconductors and insulators without moments, the bulk modulus was typically 6% from the measured one (167 crystals), and the shear modulus 4%, mostly too high (57)."}, "notes": ["The constants are the independent ones, in Voigt's notation, with x along a and y in the plane of a and b.", "The first three moduli are a polycrystal's, as Hill's means of Reuss's and Voigt's bounds, and they give the sound speeds and the Debye temperature. The hydrostatic bulk modulus is a single crystal's, in the limit of zero pressure. The minimum conductivity is Cahill's estimate of what vibrations alone would carry in the same solid fully disordered, at high temperature, and isn't the crystal's.", "An elastically stable crystal can still have unstable vibrations.", "The values leave out spin–orbit coupling.", "The remaining notes are on the crystal's structure and ground state.", "In our tests on thirteen oxides of pentavalent V, the gap in r²SCAN was from 13% narrower than the measured one to 30% wider, and more often wider."], "values": {"bulk_modulus_GPa": 55.5, "shear_modulus_GPa": 26.7, "young_modulus_GPa": 69.0, "poisson_ratio": 0.29, "elastically_stable": true, "elastic_constants_GPa": {"C11": 111, "C12": 30.1, "C13": 33.9, "C22": 133, "C23": 39.2, "C33": 104, "C44": 17.8, "C55": 34.0, "C66": 17.6, "C14": 10.7, "C15": -4.3, "C16": -3.9, "C24": 12.3, "C25": 0.2, "C26": -0.6, "C34": 17.6, "C35": -2.8, "C36": -3.6, "C45": -5.2, "C46": 0.9, "C56": 3.4}, "density_g_per_cm3": 4.22, "hydrostatic_bulk_modulus_GPa": 49.4, "bulk_modulus_bounds_GPa": [49.4, 61.7], "shear_modulus_bounds_GPa": [23.1, 30.2], "universal_anisotropy_index": 1.8, "bulk_over_shear_modulus": 2.08, "young_moduli_along_x_y_z_GPa": [95.7, 114, 76.5], "linear_compressibilities_along_x_y_z_per_TPa": [6.76, 5.04, 8.43], "longitudinal_sound_speed_km_per_s": 4.64, "transverse_sound_speed_km_per_s": 2.51, "mean_sound_speed_km_per_s": 2.8, "debye_temperature_K": 366, "minimum_lattice_thermal_conductivity_W_per_m_K": 1.0}, "structure": {"cell": {"a": 7.037, "b": 7.413, "c": 7.7, "alpha": 77.89, "beta": 74.78, "gamma": 85.45}, "sites": [["Th", "2i", 0.1451, 0.2551, 0.4153], ["V", "2i", 0.2277, 0.7926, 0.2071], ["V", "2i", 0.2925, 0.8371, 0.756], ["O", "2i", 0.1107, 0.5964, 0.3394], ["O", "2i", 0.1206, 0.9524, 0.3399], ["O", "2i", 0.1561, 0.702, 0.6846], ["O", "2i", 0.1681, 0.8438, 0.9912], ["O", "2i", 0.2013, 0.3169, 0.0656], ["O", "2i", 0.2936, 0.0445, 0.6225], ["O", "2i", 0.3135, 0.3964, 0.5915], ["O", "2i", 0.4664, 0.7733, 0.1785], ["O", "2i", 0.4773, 0.2515, 0.2587], ["H", "2i", 0.0972, 0.2866, 0.0164], ["H", "2i", 0.2694, 0.5141, 0.6314], ["H", "2i", 0.327, 0.284, 0.9854], ["H", "2i", 0.401, 0.3294, 0.6648]], "relaxed_in": "r²SCAN", "starting_structure": "a measured one from the Crystallography Open Database"}, "ground_state": {"method": "r²SCAN", "program": "dft", "energy_above_hull_meV_per_atom": 0, "magnetic_order": "none"}, "run_times": {"this_property": ["r²SCAN relaxation in a fixed cell for the elastic constants, 13 runs (32 atoms, 48 k-points): from 23 s (5 steps) to 40 s (7 steps) on 16 vCPUs (AMD EPYC), summing to 6.7 min."]}}